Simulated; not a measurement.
{"material": "amorphous Si₅₆Ca₃₂Al₁₂ oxide", "nominal_atomic_percent": {"Al": 4.58, "Ca": 12.21, "O": 61.83, "Si": 21.37}, "how_its_cells_were_made": "The learned potential PET-MAD-S 1.6 cooled 6 melts of about 98 atoms (starting temperature 4000 to 4200 K) at 88 to 93 K/ps, with its pressure corrected to DFT's, to 45% of their starting temperature, and then to 300 K in a few ps. VASP, in r²SCAN+rVV10 without spin, then relaxed each glass's atoms and volume at 0 K. Springs kept the hot anions from pairing. So fast a quench leaves more disorder than a real glass has, and the composition may really crystallise or unmix.", "cell": "Number 6 of 6. One cell's values scatter about the glass's.", "atoms_in_the_cell": {"Al": 4, "Ca": 12, "O": 60, "Si": 21}, "structure": {"method": "A learned potential's quench, last relaxed in r²SCAN+rVV10 by our DFT code.", "cubic_cell_side_angstrom": 11.036, "positions_angstrom": {"Al": [[8.64, 4.37, 2.55], [0.81, 5.65, 10.85], [9.69, 9.61, 0.19], [10.16, 8.13, 6.65]], "Ca": [[7.97, 2.11, 10.87], [3.77, 10.58, 8.36], [0.69, 5.05, 7.67], [10.31, 3.06, 5.18], [6.18, 6.21, 3.14], [1.07, 8.31, 4.54], [8.66, 8.56, 3.61], [7.89, 9.93, 8.8], [2.29, 8.93, 11.0], [6.68, 10.32, 1.2], [2.58, 4.41, 3.57], [7.81, 4.2, 7.78]], "O": [[2.19, 6.44, 0.53], [3.16, 2.23, 10.32], [10.96, 0.95, 2.32], [7.94, 10.72, 3.39], [6.49, 8.5, 2.85], [2.87, 6.4, 7.96], [2.4, 6.34, 4.75], [10.09, 7.3, 5.06], [0.64, 3.22, 3.41], [8.94, 9.53, 6.64], [10.63, 5.91, 1.04], [9.88, 8.87, 9.65], [6.96, 4.05, 3.1], [9.54, 3.1, 1.67], [0.7, 7.33, 7.04], [4.1, 5.65, 2.25], [3.2, 0.88, 4.26], [2.06, 10.25, 2.57], [9.2, 7.21, 7.83], [5.69, 1.19, 0.19], [5.53, 2.12, 4.18], [5.94, 10.39, 7.77], [6.36, 6.25, 10.36], [3.47, 1.31, 1.66], [8.24, 2.25, 4.15], [9.8, 0.63, 5.23], [9.2, 2.66, 8.97], [6.71, 3.68, 9.92], [0.19, 2.86, 7.23], [0.66, 1.72, 9.57], [9.14, 8.24, 1.24], [4.78, 6.5, 6.18], [8.85, 6.5, 10.3], [3.39, 3.3, 5.31], [1.1, 2.85, 0.9], [0.24, 6.58, 9.47], [1.34, 4.26, 9.87], [5.23, 5.04, 8.33], [0.3, 9.65, 6.23], [5.62, 9.84, 5.16], [9.57, 5.0, 6.4], [2.96, 8.4, 6.27], [6.87, 3.74, 5.86], [7.31, 0.64, 5.88], [4.27, 7.97, 4.02], [4.39, 7.56, 0.25], [6.53, 8.96, 10.4], [0.3, 9.93, 0.73], [10.74, 9.49, 3.29], [8.11, 5.85, 1.74], [10.15, 0.48, 7.86], [7.72, 6.57, 4.76], [4.65, 10.28, 2.73], [5.02, 7.66, 8.65], [4.25, 4.89, 10.78], [9.59, 4.89, 3.9], [4.64, 1.0, 6.37], [2.25, 8.93, 8.75], [3.61, 10.71, 10.58], [8.54, 10.88, 11.0]], "Si": [[4.16, 1.95, 5.08], [5.34, 9.17, 3.73], [5.64, 7.69, 10.19], [3.75, 6.08, 0.76], [4.08, 1.12, 0.14], [0.43, 10.46, 2.27], [9.19, 6.64, 0.85], [3.34, 0.21, 2.81], [4.51, 6.36, 7.78], [10.55, 2.0, 8.41], [8.28, 0.68, 4.56], [5.92, 10.97, 6.3], [2.1, 7.86, 7.61], [9.14, 5.91, 5.1], [1.61, 2.74, 10.4], [3.61, 7.21, 5.29], [9.82, 7.29, 9.29], [0.02, 2.57, 2.09], [6.82, 3.11, 4.43], [10.11, 10.66, 6.49], [5.65, 4.84, 9.94]]}}, "density": {"method": "The volume that VASP's r²SCAN+rVV10 gave after the learned potential's quench.", "known_error": "It was 4% from the measured density (root mean square) in 45 oxide glasses and dense films.", "g_per_cm3": 2.64}, "thermal_conductivity": {"method": "Calculated by the harmonic theory of Allen and Feldman, in r²SCAN+rVV10 without spin, by our plane-wave PAW DFT code. That relaxed the cell's atoms again at its volume, to 0.003 eV/Å, and found its force constants by perturbation theory, at 500 eV and Γ. They were interpolated to 4×4×4 wavevectors, with the long-ranged forces of the Born charges. A mode's diffusivity sums its couplings to the others by the heat flux, and we gave that sum's delta function a Gaussian's standard deviation of 1.4 meV, which is four spacings of the lower half of the modes. The modes have Bose–Einstein statistics, and the structure is frozen at every temperature. Anharmonicity, the long free paths of sound waves, any electrons' heat and a film's interfaces are left out.", "known_error": "It usually reads low, and it failed its check on films. For about 55 bulk oxide glasses at room temperature, it gave a median 0.8 of the measured value, and 0.65 to 1.1 for eight in ten. About a quarter of those were measured as diffusivities, which we multiplied by our own heat capacities. For 19 oxide and nitride films the median was 0.8 too, but that range was 0.5 to 1.6, and it predicted the changes between one laboratory's films no better than assuming none. In–Zn and In–Ga–Zn oxides read 0.45 to 0.75, and no oxide of Hf or Zr could be checked. Other temperatures are nearly unchecked, and the cold values can be much lower still, as Si₃N₄'s was at 100 K.", "at_300_k_w_per_m_k": 0.77, "along_x_y_and_z_at_300_k_w_per_m_k": [0.758, 0.803, 0.751], "by_temperature_w_per_m_k": {"100 K": 0.404, "150 K": 0.552, "200 K": 0.65, "250 K": 0.719, "300 K": 0.77, "400 K": 0.84, "500 K": 0.883, "600 K": 0.911}}, "dielectric_response": {"method": "Perturbation theory in r²SCAN+rVV10 by our DFT code, on a shifted 2×2×2 mesh, with the ions' part from the harmonic modes at Γ. One soft mode can dominate that part in a cell.", "known_error": "These weren't themselves checked against measurements. In 356 oxide cells both constants were a median 2% above those of a method in VASP, whose static constant erred by about 25% against measured oxides. That one was 1.6 to 1.8 times too high for five of nine films with much La or Zr, and only 0.4 to 0.6 of the four highest measured constants, those of Nb₂O₅, SrTa₂O₆, LaLuO₃ and a bismuth borate.", "electronic_dielectric_constant": 2.51, "static_dielectric_constant": 6.91, "mean_born_charges_e": {"Al": 2.62, "Ca": 2.35, "O": -1.71, "Si": 3.05}}, "run_times": ["r²SCAN+rVV10 relaxation, perturbation theory with a field and Allen–Feldman sums in our DFT code (97 atoms): 387 s on 16 vCPUs (AMD EPYC)."]}